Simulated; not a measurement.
{"formula": "KFe2Al3Si2O10(OH)2", "space_group": "P1", "property": "Bader charges", "method": {"name": "r²SCAN+U (U = 2.5 eV on Fe), with Bader's analysis of the density", "program": "our DFT code", "known_error": "In our tests on over 100 crystals, our DFT code's and VASP's mean charges of an element differed by 0.01 e in the median, and by about 0.3 e at most, in perchlorates, where our DFT code's match a calculation with all the electrons."}, "notes": ["Sites are numbered by element in the order of the structure's list, and are given only where an element's atoms differ by 0.05 e or more.", "A Bader charge is not an oxidation state: in a salt it's usually smaller, and in an alloy it also counts how the atoms share the space.", "Our own script averages the atoms' charges, and gives any maximum of the density on a bond between two like atoms of a non-metal or metalloid to those atoms.", "The remaining notes are on the crystal's structure and ground state.", "In our tests on oxides, the gap in r²SCAN with a U missed measured ones by 0.5 eV on average, and was about as often too wide as too narrow.", "r²SCAN+U can choose the wrong magnetic order, or give one to a crystal that really has none."], "structure": {"cell": {"a": 5.332, "b": 5.353, "c": 10.301, "alpha": 95.74, "beta": 94.93, "gamma": 119.83}, "sites": [["K", "1a", 0.0051, -0.0028, 0.0002], ["Fe", "1a", 0.158, 0.832, 0.5018], ["Fe", "1a", 0.4923, 0.5047, 0.4992], ["Al", "1a", 0.2558, 0.5903, 0.7724], ["Al", "1a", 0.7361, 0.4061, 0.228], ["Al", "1a", 0.823, 0.1773, 0.4996], ["H", "1a", 0.0543, 0.0889, 0.3055], ["H", "1a", 0.8942, 0.9546, 0.6938], ["Si", "1a", 0.4108, 0.7529, 0.2268], ["Si", "1a", 0.5986, 0.2601, 0.7741], ["O", "1a", 0.0698, 0.6479, 0.1819], ["O", "1a", 0.0883, 0.1243, 0.4005], ["O", "1a", 0.169, 0.5092, 0.5975], ["O", "1a", 0.3746, 0.9582, 0.822], ["O", "1a", 0.4715, 0.4931, 0.1787], ["O", "1a", 0.4902, 0.838, 0.3911], ["O", "1a", 0.528, 0.5131, 0.8213], ["O", "1a", 0.5607, 0.2033, 0.6097], ["O", "1a", 0.6199, 0.0426, 0.1659], ["O", "1a", 0.7798, 0.4348, 0.4023], ["O", "1a", 0.858, 0.9103, 0.5989], ["O", "1a", 0.9341, 0.3626, 0.8322]], "relaxed_in": "r²SCAN+U (U = 2.5 eV on Fe)", "starting_structure": "a calculated one from the Materials Project"}, "values": {"mean_charges_e": {"K": 0.89, "Fe": 1.48, "Al": 2.58, "H": 0.59, "Si": 3.33, "O": -1.62}, "charges_of_unlike_sites_e": {"O1": -1.69, "O2": -1.39, "O3": -1.61, "O4": -1.69, "O5": -1.69, "O6": -1.64, "O7": -1.69, "O8": -1.64, "O9": -1.69, "O10": -1.61, "O11": -1.39, "O12": -1.69}, "mean_basin_volumes_Å3": {"K": 20.6, "Fe": 9.5, "Al": 3.4, "H": 2.6, "Si": 2.8, "O": 15.8}}, "ground_state": {"method": "r²SCAN+U", "program": "our DFT code", "energy_above_hull_meV_per_atom": 0, "magnetic_order": "antiferromagnetic"}, "run_times": {"this_property": ["Our DFT code, r²SCAN+U single point with Bader charges (44 atoms, 84 k-points, spin-polarised): 2.5 min on 16 vCPUs (Intel Xeon)."]}}